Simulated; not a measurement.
{"formula": "SrBiO2Br", "space_group": "Cmcm", "property": "elastic stiffness", "method": {"name": "r²SCAN, from the stresses under strains of about 1% with the atoms relaxed, at 0 K", "program": "dft", "known_error": "In our tests of r²SCAN on semiconductors and insulators without moments, the bulk modulus was typically 6% from the measured one (167 crystals), and the shear modulus 4%, mostly too high (57)."}, "notes": ["The constants are the independent ones, in Voigt's notation, with x along a and y in the plane of a and b.", "The first three moduli are a polycrystal's, as Hill's means of Reuss's and Voigt's bounds, and they give the sound speeds and the Debye temperature. The hydrostatic bulk modulus is a single crystal's, in the limit of zero pressure. The minimum conductivity is Cahill's estimate of what vibrations alone would carry in the same solid fully disordered, at high temperature, and isn't the crystal's.", "An elastically stable crystal can still have unstable vibrations.", "The values leave out spin–orbit coupling.", "The remaining notes are on the crystal's structure and ground state.", "With spin–orbit coupling a gap in r²SCAN is usually too narrow, so it needn't be nearer the real one than the gap without."], "structure": {"cell": {"a": 5.8, "b": 12.925, "c": 5.674}, "sites": [["Sr", "4c", 0, 0.1029, 0.25], ["Bi", "4c", 0, 0.4217, 0.25], ["O", "8e", 0.268, 0, 0], ["Br", "4c", 0, 0.7555, 0.25]], "relaxed_in": "r²SCAN", "starting_structure": "a measured one from the Crystallography Open Database"}, "values": {"bulk_modulus_GPa": 42.9, "shear_modulus_GPa": 22.3, "young_modulus_GPa": 57.0, "poisson_ratio": 0.28, "elastically_stable": true, "elastic_constants_GPa": {"C11": 107, "C12": 21.0, "C13": 26.3, "C22": 46.4, "C23": 22.5, "C33": 135, "C44": 19.6, "C55": 22.3, "C66": 11.0}, "density_g_per_cm3": 6.38, "hydrostatic_bulk_modulus_GPa": 38.3, "bulk_modulus_bounds_GPa": [38.3, 47.6], "shear_modulus_bounds_GPa": [19.4, 25.2], "universal_anisotropy_index": 1.7, "bulk_over_shear_modulus": 1.93, "young_moduli_along_x_y_z_GPa": [95.0, 39.9, 122], "linear_compressibilities_along_x_y_z_per_TPa": [5.06, 17.6, 3.48], "longitudinal_sound_speed_km_per_s": 3.38, "transverse_sound_speed_km_per_s": 1.87, "mean_sound_speed_km_per_s": 2.08, "debye_temperature_K": 224, "minimum_lattice_thermal_conductivity_W_per_m_K": 0.52}, "ground_state": {"method": "r²SCAN", "program": "dft", "energy_above_hull_meV_per_atom": 0, "magnetic_order": "none"}, "notes_on_the_results": {"notes": ["The remaining notes are on the crystal's structure and ground state.", "Without spin–orbit coupling, a wide gap in r²SCAN of an oxide of Bi is typically within about 10% of the measured edge of absorption."]}, "run_times": {"this_property": ["r²SCAN relaxation in a fixed cell for the elastic constants, 6 runs (10 atoms, 96 k-points, 5 steps): 10 to 17 s each on 16 vCPUs (AMD EPYC), summing to 79 s.", "r²SCAN relaxation in a fixed cell for the elastic constants (10 atoms, 96 k-points, 1 step): 10 s on 4 vCPUs (AMD EPYC).", "Together these used 22 vCPU-minutes."]}}